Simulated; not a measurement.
{"formula": "LiLaTh2N4", "space_group": "Cmcm", "property": "band gap under pressure", "method": {"name": "r²SCAN, from cells of slightly less and more volume with the shape and atoms relaxed, at 0 K", "program": "dft", "known_error": "In our tests of r²SCAN on nine mostly stiff crystals without moments, the gap's dE/d ln V was on average 1.0 eV from the measured one and its dE/dP 7 meV per GPa, though a soft crystal's error per GPa can be many times that."}, "notes": ["The slopes leave out spin–orbit coupling, which can change them.", "The remaining notes are on the crystal's structure and ground state.", "With spin–orbit coupling a gap in r²SCAN is usually too narrow, so it needn't be nearer the real one than the gap without."], "structure": {"cell": {"a": 3.655, "b": 11.86, "c": 11.883}, "sites": [["Li", "4c", 0, 0.167, 0.25], ["La", "4c", 0, 0.9, 0.25], ["Th", "8f", 0, 0.3679, 0.5598], ["N", "4a", 0, 0, 0], ["N", "4c", 0, 0.5471, 0.25], ["N", "8f", 0, 0.2602, 0.1132]], "relaxed_in": "r²SCAN", "starting_structure": "a calculated one from the Alexandria database"}, "values": {"gap_slope_with_pressure_meV_per_GPa": -54.4, "gap_slope_with_log_volume_eV": 6.75, "least_direct_gap_slope_with_log_volume_eV": 7.52, "hydrostatic_bulk_modulus_GPa": 124}, "ground_state": {"method": "r²SCAN", "program": "dft", "energy_above_hull_meV_per_atom": 3, "band_gap_eV": 0.92, "band_gap_with_spin_orbit_eV": 0.64, "magnetic_order": "none"}, "notes_on_the_results": {"notes": ["With 2% less and more volume (steps of 0.02 in ln V), and the shape and atoms relaxed, the pressure changes by +2.64 and −2.33 GPa, which is a bulk modulus of 124 GPa. Each 1% of volume changes a by 0.29%, b by 0.36% and c by 0.35%.", "The r²SCAN gap changes by −135 meV when squeezed and by +136 meV when stretched, so dE/d ln V is 6.75 eV and dE/dP is −54.4 meV per GPa.", "The least direct gap changes by −147 meV when squeezed and by +153 meV when stretched, so its dE/d ln V is 7.52 eV and its dE/dP is −60.5 meV per GPa.", "The remaining notes are on the crystal's structure and ground state.", "At its size, the gap in r²SCAN is typically 20 to 40% too narrow, by our tests, and can be under half the real one."]}, "run_times": {"this_property": ["r²SCAN relaxation in a fixed cell, 6 runs (16 atoms, 180 k-points): from 7 s (2 steps) to 49 s (4 steps) on 16 vCPUs, summing to 2.6 min.", "r²SCAN single point with band energies, 3 runs (16 atoms, bands at 32 k-points): from 35 s (48 k-points) to 43 s (96 k-points) on 4 vCPUs (Intel Xeon), summing to 2.0 min.", "Together these used 50 vCPU-minutes."]}}